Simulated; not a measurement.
{"formula": "Ga5As3S3", "space_group": "Pmm2", "property": "point defect", "of": {"defect": "Ga vacancy", "site": ["Ga", "1a", 0, 0, 0]}, "method": {"name": "HSE06 supercell at one k-point, with the atoms held where r²SCAN left them after a search in PBEsol, and corrected for its size", "program": "VASP 6.6.1, with our DFT code for the band gap and the permittivities, and pydefect 0.10.1 for the correction"}, "notes": ["At a charge of −1 or above, the vacancy's holes can bond the anions around it in many ways. So further starting structures brought those anions together, or moved one towards the empty site. The most promising new structures, if any, were also relaxed in r²SCAN, and count where it finds them clearly lower. A still lower one isn't ruled out.", "The remaining notes are on the crystal's structure and ground state.", "The gap in r²SCAN is typically 20 to 30% too narrow, by our tests."], "caution": "Some of these results are doubtful; see the notes after them.", "values": {"host_band_gap_eV": 1.71, "stable_charges": null, "transition_levels": [{"charges": "+1/-1", "above_valence_band_eV": null, "below_conduction_band_eV": null}, {"charges": "-1/-2", "above_valence_band_eV": null, "below_conduction_band_eV": null}, {"charges": "-2/-3", "above_valence_band_eV": 1.22, "below_conduction_band_eV": 0.49}]}, "structure": {"cell": {"a": 3.884, "b": 11.606, "c": 5.577}, "sites": [["Ga", "1a", 0, 0, 0], ["Ga", "2g", 0, 0.3454, 0.0274], ["Ga", "2h", 0.5, 0.1748, 0.5042], ["As", "1c", 0.5, 0, 0.2597], ["As", "2g", 0, 0.1767, 0.7627], ["S", "1b", 0, 0.5, 0.7964], ["S", "2h", 0.5, 0.3401, 0.2738]], "relaxed_in": "r²SCAN", "starting_structure": "a calculated one, made by putting other elements into a structure from the Materials Project or the Crystallography Open Database and relaxing it with the learned potential PET-OMat"}, "ground_state": {"method": "r²SCAN", "program": "our DFT code", "energy_above_hull_meV_per_atom": 20, "magnetic_order": "none"}, "notes_on_the_results": {"notes": ["Charges from +1 to −3 were calculated, in a supercell of 55 atoms whose images lie 9.6 Å apart. There, at one mean-value k-point, away from Γ, VASP relaxed 25 defect structures with PBEsol, and then, with r²SCAN, the best at each charge that the defect held. A relaxation stops, often at its first step in the second functional, once it is predicted to gain under 4 meV more in the first or 8 meV in the second, and that gain is counted. One that runs out of steps may have up to 50 meV left. The size correction (after Kumagai and Oba) uses a static permittivity of 10.2 to 12.7 by axis. Of three sites it is on the one that is lowest at a charge of −3, by 0.19 and 1.10 eV in PBEsol. Its other charges were started only there, and on another site its levels may differ.", "VASP then ran HSE06 on five of the defect's structures and on the perfect cell, with the atoms held. Those are the states that were stable in r²SCAN or might become so, and the hybrid hasn't tested any other charge. The valence-band top is the perfect cell's highest level, moved by r²SCAN's step from its k-point to the true top, and the gap of 1.7 eV is HSE06's by our DFT code.", "The study in r²SCAN has these doubts. The closed shell at a charge of −1 came out unstable beside a stable open one, from whose structure it wasn't started. So a lower form or spin of it may have been missed, and its energy and levels aren't settled. That charge may be the lowest in mid-gap, so the energy there isn't settled. The hybrid ran only on its structures, so a level beside a charge of −1 isn't settled here either.", "A hybrid can put a charge's structures and spins in another order than r²SCAN does, and tends to favour bonds between anions. So any other one that r²SCAN had relaxed was to be repeated too, if by r²SCAN's differences of energy it would come within 0.2 eV of being stable in HSE06, or within 0.8 eV where it has more such bonds than r²SCAN's choice. That added one run, at a charge of −1, but that changes none of the stable states.", "As the Fermi level rises through the gap, the defect's charge seems to go from +1 to −1, then −2, then −3. (+1/−1) isn't settled, and came out 0.70 eV above the valence-band top and 1.01 eV below the conduction-band bottom. It takes more than one electron at once (negative U), and there the charge 0 lies 0.42 eV higher. (−1/−2) isn't settled, and came out 0.77 eV above the valence-band top and 0.94 eV below the conduction-band bottom. (−2/−3) lies 1.22 eV above the valence-band top and 0.49 eV below the conduction-band bottom.", "Counting from the valence-band top, the study from r²SCAN's energies, in the same gap, has (+1/−2) at 0.55 eV; (−2/−3) at 1.16 eV. Not all of that study's levels are settled.", "At a charge of −3, its 4 nearest As (at first 2.43 Å away) move about 0.3 Å inwards. At a charge of −2, with one unpaired electron and 48% of the atoms' spin on two As, its 4 nearest As (at first 2.43 Å away) move about 0.3 Å inwards. At a charge of −1, its 4 nearest As (at first 2.43 Å away) move about 0.3 Å inwards. At a charge of +1, one As atom nearby moves 2.3 Å, into the empty site, and then has 3 As at 2.46 to 2.49 Å.", "No charge more positive than +1 was calculated, though one was stable low in the gap for most such vacancies that we took further, so a level may be missing. At a charge of +1 it has in effect become As on Ga's site beside a vacancy of As. No barrier to that change was calculated, so a plain vacancy may persist, with other levels. Only the nearest neighbours are listed, so longer bonds may be left out."], "on_the_method": {"known_error": "This sort of defect wasn't checked systematically, but donors' levels deeper than 0.1 eV were 0.3 eV from measured ones on average, and anion vacancies' 0.5 eV."}}, "run_times": {"this_property": ["Our DFT code, r²SCAN single point (11 atoms, 32 k-points): 12 s on 4 vCPUs (Intel Xeon).", "Our DFT code, HSE06 single point with band energies (11 atoms, 64 k-points, bands at 4 k-points): 1.8 min on 16 vCPUs (AMD EPYC).", "Our DFT code, r²SCAN single point with band energies (11 atoms, 72 k-points, bands at 4 k-points): 20 s on 4 vCPUs (Intel Xeon).", "Our DFT code, r²SCAN DFPT Γ-point phonons, permittivity and Born charges with their ground state (11 atoms, 100 k-points, further k-points of its own for the field's response): 2.2 min on 16 vCPUs (Intel Xeon).", "pydefect, finite-size charge corrections, 33 runs: 2 to 5 s each on 4 vCPUs, summing to 84 s.", "Its runs, timed or not, include those on the perfect crystal, and the semilocal search for the defect's structures."]}}